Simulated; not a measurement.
{"formula": "Hf3NbC2As2", "space_group": "P3m1", "property": "electric field gradients and quadrupole couplings", "method": {"name": "r²SCAN", "program": "our DFT code", "known_error": "In our tests on 74 crystals, 83 quadrupole couplings of various elements lay typically 10% from the measured ones, and within 25% four times in five, though small ones can be far off."}, "notes": ["The gradients are for atoms at rest. Vzz is the tensor's principal value of largest size. A coupling is the size of eQVzz/h, for the isotope's tabulated quadrupole moment Q (Stone, IAEA, INDC(NDS)-0833, 2021). A site's number counts its element's sites in the structure's order.", "Spin–orbit coupling is left out, which can move the gradients at and beside Hf. In our tests it moved some heavy elements' by next to nothing, and Bi's in Bi₂Se₃ by over half."], "values": {"sites": {"Hf1": {"Vzz_1e21_V_per_m2": 1.17, "asymmetry": 0.0, "isotope": "177Hf", "quadrupole_coupling_size_MHz": 95.0, "highest_NQR_line_MHz": 20.3}, "Hf2": {"Vzz_1e21_V_per_m2": -1.42, "asymmetry": 0.0, "isotope": "177Hf", "quadrupole_coupling_size_MHz": 116, "highest_NQR_line_MHz": 24.9}, "Hf3": {"Vzz_1e21_V_per_m2": 0.25, "asymmetry": 0.0, "isotope": "177Hf", "quadrupole_coupling_size_MHz": 20.5, "highest_NQR_line_MHz": 4.38}, "Nb": {"Vzz_1e21_V_per_m2": -2.31, "asymmetry": 0.0, "isotope": "93Nb", "quadrupole_coupling_size_MHz": 17.9, "highest_NQR_line_MHz": 2.98}, "C1": {"Vzz_1e21_V_per_m2": 0.16, "asymmetry": 0.0}, "C2": {"Vzz_1e21_V_per_m2": 0.05, "asymmetry": 0.0}, "As1": {"Vzz_1e21_V_per_m2": -4.11, "asymmetry": 0.0, "Vzz_axis": "along c", "isotope": "75As", "quadrupole_coupling_size_MHz": 30.9, "highest_NQR_line_MHz": 15.5}, "As2": {"Vzz_1e21_V_per_m2": -1.47, "asymmetry": 0.0, "Vzz_axis": "along c", "isotope": "75As", "quadrupole_coupling_size_MHz": 11.1, "highest_NQR_line_MHz": 5.53}}}, "structure": {"cell": {"a": 3.404, "c": 12.272}, "sites": [["Hf", "1a", 0, 0, 0], ["Hf", "1a", 0, 0, 0.3047], ["Hf", "1b", "1/3", "2/3", 0.5065], ["Nb", "1b", "1/3", "2/3", 0.8075], ["C", "1c", "2/3", "1/3", 0.4055], ["C", "1c", "2/3", "1/3", 0.9027], ["As", "1a", 0, 0, 0.6617], ["As", "1b", "1/3", "2/3", 0.1528]], "relaxed_in": "r²SCAN", "starting_structure": "a calculated one from the Open Quantum Materials Database"}, "ground_state": {"method": "r²SCAN", "program": "our DFT code", "energy_above_hull_meV_per_atom": 17, "magnetic_order": "none"}, "repeats": [{"of": "a calculation of field gradients", "report": ["Electric field gradients at As, by VASP in r²SCAN, for the crystal at rest. Vzz is the tensor's principal value of largest size, in 10²¹ V/m², and η its asymmetry. C_Q is the size of eQVzz/h, for ⁷⁵As, which has spin 3/2 and Q = +311 mb. Every atom is held where it was in our DFT code's calculation of the field gradients.", "As1: Vzz = −4.05 along c and η = 0, so ⁷⁵As has C_Q = 30.4 MHz and its NQR line at 15.2 MHz.", "As2: Vzz = −1.49 along c and η = 0, so ⁷⁵As has C_Q = 11.2 MHz and its NQR line at 5.60 MHz.", "Of these sites As1 counts, since its gradient is the largest.", "Vzz at other sites: Hf1 +1.02, Hf2 −1.05, Hf3 +0.52, Nb −2.35, C1 +0.18, C2 +0.07.", "Spin–orbit coupling is left out, which can move the gradients at and beside Hf.", "In our tests in r²SCAN, gradients of over 10²¹ V/m² differed between the two codes by 2.5% in the median, and by 14% or more at one site in ten.", "The number of sites follows from the structure, which the repeat holds, so it isn't checked."]}], "notes_on_the_results": {"notes": ["By Löwdin's projections, As1's p orbital along the axis of Vzz holds 1.31 electrons, and the two across it 1.22 each on average; As2's p orbital along the axis of Vzz holds 1.32 electrons, and the two across it 1.26 each on average. These counts move charge from anions to cations, so they compare only between sites with like neighbours, and to about 0.03 electron. In our tests an imbalance of under 0.2 electron followed the gradient poorly.", "At Hf1, Hf2, Hf3, Nb, C1 and C2, a coarser mesh of k-points may change the gradient by up to a quarter, or by 0.04 × 10²¹ V/m² where it is small."]}, "run_times": {"this_property": ["Our DFT code, r²SCAN single point with electric field gradients, 2 runs (8 atoms): 28 s (1,800 k-points) and 42 s (4,032 k-points) on 16 vCPUs (AMD EPYC).", "Our DFT code, r²SCAN single point (8 atoms, 900 k-points): 41 s on 4 vCPUs (AMD EPYC).", "Together these used 21 vCPU-minutes."]}}